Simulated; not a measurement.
{"formula": "Si2(CN2)N2", "space_group": "Aea2", "property": "point defect", "of": {"defect": "W on C's site"}, "method": {"name": "HSE06 supercell at one k-point, with the atoms relaxed from where r²SCAN left them after a search in PBEsol, and corrected for its size", "program": "VASP 6.6.1, with our DFT code for the band gap and the permittivities, and pydefect 0.10.1 for the correction", "known_error": "Twelve levels of V to Ni in five semiconductors, none an oxide or halide, lay 0.2 eV too near the valence band on average and up to 0.75; those tests had no relaxation in the hybrid and no 4d or 5d guest. This method failed a later check on impurities of many sorts, though it would have passed without the cases in Ge. It missed 11 of 52 measured levels, and we allowed at most a fifth. With each missed one put at a band edge, it was off by 17% of the gap on average, and a guess of mid-gap by 24%. That leaves out 54 more, which it hadn't settled or hadn't been run for. Of the 33 in hosts other than Ge it missed 2, and was off by 9%, against that guess's 24%."}, "notes": ["Charges from +2 to −4 were calculated, in a supercell of 84 atoms whose images lie 10.9 Å apart. There, at one mean-value k-point, away from Γ, VASP relaxed 28 defect structures with PBEsol, and then, with r²SCAN, the best at each charge that the defect held. A relaxation stops, often at its first step in the second functional, once it is predicted to gain under 4 meV more in the first or 8 meV in the second, and that gain is counted. One that runs out of steps may have up to 50 meV left. The size correction (after Kumagai and Oba) uses a static permittivity of 4.9 to 8.8 by axis.", "Each charge's spin was chosen at a k-point that splits degenerate levels, and in PBEsol unless another came close there, so a higher one may be the true one. Only the nearest neighbours are listed, so longer bonds may be left out.", "Spin–orbit coupling is left out, though it is strong in the 5d shell of W, so any level or spin that involves that shell is less sure.", "The remaining notes are on the crystal's structure and ground state.", "The gap in r²SCAN is typically 20 to 30% too narrow, by our tests."], "caution": "Some of these results are doubtful; see the notes after them.", "structure": {"cell": {"a": 5.469, "b": 13.925, "c": 4.85}, "sites": [["Si", "8b", 0.0971, 0.2023, 0], ["C", "4a", 0, 0, 0.0489], ["N", "8b", 0.0286, 0.0856, 0.0551], ["N", "8b", 0.1257, 0.2281, 0.6543]], "relaxed_in": "r²SCAN", "starting_structure": "a calculated one from the Materials Project"}, "values": {"stable_charges": null, "transition_levels": null}, "ground_state": {"method": "r²SCAN", "program": "our DFT code", "energy_above_hull_meV_per_atom": 85, "magnetic_order": "none"}, "notes_on_the_results": {"notes": ["The defect's levels aren't settled, since at a charge of 0 a run didn't finish or didn't settle. The study goes on without counting those runs of the defect, so none of the numbers below is settled.", "VASP then relaxed the perfect cell and seven of the defect's structures in HSE06, on the same lattice. The perfect cell's atoms moved by up to 0.02 Å, which gained 0.03 eV, and the defect's structures were given the same moves beforehand. The valence-band top is the perfect cell's highest level, moved by r²SCAN's step from its k-point to the true top. The gap of 5.79 eV is HSE06's by our DFT code on r²SCAN's structure, plus the 0.02 eV by which relaxing widened it at the cell's k-point.", "As the Fermi level rises through the gap, the defect's charge goes from +2 to +1, then 0, then −1, then −2, then −3, then −4. (+2/+1) lies 1.73 eV above the valence-band top and 4.06 eV below the conduction-band bottom. (+1/0) lies 2.57 eV above the valence-band top and 3.22 eV below the conduction-band bottom. (0/−1) lies 2.80 eV above the valence-band top and 3.00 eV below the conduction-band bottom. (−1/−2) lies 4.13 eV above the valence-band top and 1.66 eV below the conduction-band bottom. (−2/−3) lies 4.81 eV above the valence-band top and 0.98 eV below the conduction-band bottom. (−3/−4) lies 5.56 eV above the valence-band top and 0.23 eV below the conduction-band bottom.", "Counting from the valence-band top, the study from r²SCAN's energies, in HSE06's gap of 5.77 eV on r²SCAN's structure, has (+2/+1) at 1.78 eV; (+1/0) at 2.52 eV; (0/−1) at 2.87 eV; (−1/−2) at 3.98 eV; (−2/−3) at 4.86 eV; (−3/−4) at 5.44 eV.", "At a charge of +2, it has 4 N at 1.73 to 2.12 Å, where C had 2 N at 1.20 Å, and lies 1.2 Å off the site, and 2 N atoms have moved 0.7 to 0.9 Å towards the defect's site. At a charge of +1, with one unpaired electron and 87% of the atoms' spin on one W, it has 2 N at 1.75 Å, where C had 2 N at 1.20 Å, and lies 1.2 Å off the site. At a charge of 0, it has 3 N at 1.76 to 2.11 Å, where C had 2 N at 1.20 Å, and lies 1.3 Å off the site. At a charge of −1, with one unpaired electron and 87% of the atoms' spin on one W, it has 3 N at 1.78 to 2.12 Å and 1 C at 2.09 Å, where C had 2 N at 1.20 Å, and lies 1.1 Å off the site. At a charge of −2, it has 2 N at 1.76 Å, where C had 2 N at 1.20 Å, and lies 1.3 Å off the site.", "The defect's own relaxation in HSE06 gained 0.02 eV at +2, 0.03 eV at +1, 0.04 eV at 0, 0.03 eV at −1, 0.03 eV at −2, 0.02 eV at −3 and 0.03 eV at −4.", "At a charge of 0 the defect can capture an electron from the conduction-band bottom, which frees 3.00 eV. Its luminescence isn't settled, since its levels aren't, so these numbers are only for information. The atoms then move, by 4.6 amu^½ Å in mass-weighted distance, and give 0.99 eV to phonons, so the emission peaks at 2.01 eV. Of that relaxation, 0.26 eV is the correction for the cell's size, mostly for the ions' polarisation beyond it. The motion and its forces are only those within the cell. By the forces that set off that motion, the phonons' mean energy is 92 meV, and so the Huang–Rhys factor is 11. That makes the band 0.71 eV wide at half its height in the cold, and 0.73 eV at 300 K. The two states' parabolas cross 1.0 eV up, which is the classical barrier to capture without light. Any error in HSE06's gap passes into these energies.", "At a charge of 0 at least one starting structure didn't settle, or rearranged the whole cell, and is left out. Where W has a partly filled d or f shell, its levels are less sure, since its starting structures and spins come from semilocal functionals, and a hybrid too can misplace such a shell. That near the conduction-band bottom, and at so high a charge, (−3/−4) may not lie in the gap at all, given the error of the correction for the cell's size.", "No functional gave this defect settled charges or levels, so there are none to compare.", "Across a series of dopants on C's site in this crystal, r²SCAN, HSE06 and DD-RSH-CAM only partly agree on the trend of the levels that all three give as values. Among 9 dopants, 21 pairs of those levels have the same charges and lie at least 5% of the gap apart in some functional, and all three put 16 of these pairs in the same order. That leaves out any level that one of them doesn't settle, on which they may agree less. On whether a dopant can turn positive, negative, both or neither anywhere in the gap, they agree for 4 of the 6 whose stable charges all three give."]}, "run_times": {"this_property": ["Our DFT code, r²SCAN single point (14 atoms, 75 k-points): 8 s on 4 vCPUs (AMD EPYC).", "Our DFT code, HSE06 single point with band energies (14 atoms, 36 k-points, bands at 5 k-points): 26 s on 16 vCPUs (AMD EPYC).", "Our DFT code, r²SCAN single point with band energies (14 atoms, 144 k-points, bands at 4 k-points): 12 s on 4 vCPUs (AMD EPYC).", "Our DFT code, r²SCAN DFPT Γ-point phonons, permittivity and Born charges with their ground state (14 atoms, 75 k-points, further k-points of its own for the field's response): 12 s on 16 vCPUs (AMD EPYC).", "pydefect, finite-size charge corrections, 37 runs: 1 to 3 s each on 4 vCPUs (AMD EPYC), summing to 79 s.", "Its runs, timed or not, include those on the perfect crystal, and the semilocal search for the defect's structures."]}}